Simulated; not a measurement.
{"title": "A matched pair for the selective deposition of Ru: Ru(EtCp)₂, with hexyne as the inhibitor, on Ru(0001) and on AlN", "precursor": "Ru(EtCp)₂ [bis(ethylcyclopentadienyl)ruthenium]", "inhibitor": "hexyne [3-hexyne]", "co-reactant": "H₂ [hydrogen]", "series": ["Selective deposition: Ru(EtCp)₂ [bis(ethylcyclopentadienyl)ruthenium], after each inhibitor, on two surfaces. The first is bare Ru(0001), and the second is AlN(0001), with NH₂ on three in four of the top Al atoms and NH₃ on the rest", "Selective deposition: Ru(EtCp)₂ [bis(ethylcyclopentadienyl)ruthenium], after hexyne [3-hexyne], on two surfaces. The first is bare Ru(0001), and the second is each member in turn"], "method": "Plane-wave PAW DFT, on periodic slabs. Learned potentials quenched any glass and proposed the poses and paths, and r²SCAN+rVV10 refined the lowest, so it gives the structures, bond lengths and charges. The other functionals' energies are single points on those structures, with hybrids only where the slab has a gap. A lower pose or path may exist, and only a few sorts of first reaction were searched. On a layer those were up to three sorts at what is left of the surface, and one attack on the inhibitor.", "known_errors": "Such calculations failed our test of whether they predict a measured selectivity. A kinetic rule, which we fixed beforehand, turned their energies into a call of growth on one surface, on the other, or with no selectivity. It was right for 22 of 50 published cases (44%), where always saying “no selectivity” is right for 25. Of the 25 selective cases it got 6 and had 3 backwards, and it called 9 of the other 25 selective. Where all the functionals agreed it was right for 19 of 38. On 24 further cases it got 11, as does that same guess. This tests the slabs, the energies and that rule together, and says nothing of any one energy's accuracy. The simpler comparisons of rates that are given here weren't tested themselves, and neither they nor the methods' agreement should be read as a forecast of whether or where a film grows. Each surface is one small, ideal patch, which is taken to stay as it is. A rate is that of the most reactive site that was found, however scarce, so a face with few such sites can seem as reactive as one with many. Steps, grain boundaries, dirt, later reactions, the precursor's decomposition in the gas and the growth of nuclei are left out, so a ratio of first steps' rates isn't a film's selectivity. This method's transition states missed our check against measurements: r²SCAN+rVV10 put 18 of 19, mostly of small molecules on silicon and metals, lower against the gas than experiments do, and was off by 0.38 eV on average (76% of their mean size, or 3.7 decades in a rate at 250 °C), and rev-vdW-DF2 by 0.30 eV (59%). A second check judged r²SCAN+rVV10's mean errors by pass marks that we fixed beforehand. Its measurements are mostly of small molecules, and its desorptions mostly of weakly bound ones, near 200 K. The 55 free-energy barriers to desorption from metals were 22% off, mostly too high, which passes, but is no better than guessing one value for all (rev-vdW-DF2 was 30% off, mostly too low, and misses). Without Au and Ag r²SCAN+rVV10's error is 32%, which would miss. The 31 on bare oxides and graphite were 18% off, which passes (rev-vdW-DF2 was 29% off, and misses). The 20 prefactors of desorption were 1.5 decades off, mostly too high, which only just passes, but is no better than guessing one value for all. The 16 free-energy barriers to a first reaction on metals were 26% off, mostly too low, which misses (rev-vdW-DF2 was 26% off, mostly too low, and misses). The 14 free-energy barriers to a layer's decomposition on metals were 51% off, mostly too high, which misses, and is no better than guessing one value for all (rev-vdW-DF2 was 50% off, and misses). The worst was four times too high, in a perfect layer that left its fragments no free site, and 3 more layers gave no value. The 10 chances that a precursor reacts at a collision were 4.2 decades off, too high in 8, which misses, and is no better than guessing one value for all (rev-vdW-DF2 was 4.0 decades off, too high in 8, and misses). About half of those references are our estimates from the dose that saturates a face, whereas the calculation is for its best site. The 12 chances that H₂ or CH₄ reacts at a collision with a metal were 1.6 decades off, too high in 12, which passes (rev-vdW-DF2 was 1.0 decades off, too high in 10, and passes). The 43 full layers' densities were 27% off, which misses. On metals the outcome was right for 42 of 43 molecules that react on heating, and 18 of 27 that leave whole, which misses. Another 5 of its slowest cases hadn't ended. No rate was checked for a precursor of Mo, Ru or Hf, on a native oxide, or for any precursor on a layer.", "definitions": "Energies are electronic ones, in eV, with no zero-point term. A binding energy, a top and a reaction energy count from the surface and the molecule apart, and are negative where they lie lower. A reaction's top is its highest saddle, or what stands in for one, and its products may lie higher still. Its barrier is that top above the whole molecule's bound state, as it's given. No barrier was searched between that state and the gas or a path's start, so the desorption barrier is taken as the binding's size. A reaction's values are those of the site where its path was followed, and its product may lie lower at another. A table of the fastest reaction's rates takes each method's own fastest at each temperature. But on a layer each reaction's way in from the gas was followed too, and gives the top where it's the harder step. A layer's loss counts from the intact layer, with any co-reactant apart. It's that of one of the better-held molecules, so a weaker one may go sooner, and the last ones later. A method that has no value for it is given r²SCAN+rVV10's in the fates. Those and the uptakes are a freshly dosed layer's, before any co-reactant. A star marks what is bound to the surface, and ·H a molecule or ligand that has taken up a hydrogen.", "rates": {"about": "Rates are by transition-state theory, from each named method's energies on r²SCAN+rVV10's structures, with a value for each temperature. The spread is the range of the methods' logarithms. rev-vdW-DF2 and optB88-vdW are close kin, so their agreement shows little. Gases are ideal, with their translation, rigid rotation, symmetry number and spin. Calculated vibrations are r²SCAN+rVV10's harmonic ones, of the whole molecule and of the surface's light atoms that it engages. A small imaginary one counts as real, and any under 50 cm⁻¹ is raised to that. Estimated vibrations come from a rule of ours, which turns a gas's rigid motions into soft vibrations and is fitted to calculated ones, so their prefactors are only typical ones. On 919 calculated states, most of them outside that fit, it misses the free energy's thermal part by 12% on average (about 13-fold in a rate at 280 °C), and by far more with bulky ligands, so it's shifted to match a like calculated state where there is one. For a bulky precursor that is bonded or reacting on an insulator's layer, that shift instead comes from fits of ours to how tightly its structure is held, made on about 4,000 calculated states. With each face left out in turn, they miss those states' thermal part by 5% on average (about threefold in a rate at 250 °C). They're less sure in the most crowded states, and at a top that is no saddle. On a conductor's layer the same fits are used, and are less sure, since they were made on insulators. They're corrected there by half of their mean miss on the clean face, for that precursor or else for others. Every site is taken to cover 0.2 nm², to match the calculated one, to ignore its neighbours and to trap each molecule that strikes it while it's empty. Desorption follows from that by detailed balance. “At once” marks a constant over kT/h, about 10¹³ s⁻¹, where this theory fails and no spread is given. A reaction's rate is how fast an unreacted site is converted for good, if that were its only reaction. A product can fall back until its by-product leaves, or until a further step uses it up, which is assumed to take a second. Only the time that a site spends unreacted is counted, so a rate can exceed that step's. A layer's group that leaves as a molecule counts as lost only once it's in the gas. An H atom that splits off an arriving molecule on a metal is assumed not to return. The rate includes the wait for a molecule, so it can't exceed the collisions, and methods that all reach that limit may still differ on the barrier. Tunnelling, other conformers and a weakly bound molecule's free gliding are left out, so the spread isn't the whole error. These are single steps on an ideal face, and not rates of growth.", "celsius": [150, 250, 350], "pressures_Pa": {"precursor": 10, "inhibitor": 100, "co-reactant": 100}}, "surfaces": {"Ru(0001)": {"is": "bare Ru(0001)", "work_function_eV": {"r²SCAN+rVV10": 5.15}}, "AlN": {"is": "AlN(0001), with NH₂ on three in four of the top Al atoms and NH₃ on the rest", "note": "The slab is undoped, so the field of the crystal's spontaneous polarisation isn't screened by carriers. Its lowest empty level lies at its back, which narrows its gap and can take an adsorbate's electron.", "slab's_band_edges_from_the_vacuum_eV": {"r²SCAN+rVV10": {"highest_filled": -5.23, "lowest_empty": -2.35}, "HSE06-D3(BJ)": {"highest_filled": -5.87, "lowest_empty": -2.41}}}}, "precursor_on_the_clean_surfaces": {"Ru(0001)": {"cell": "1.01 nm², 64 atoms before the gas, 3×3 k-points and 510 eV", "doubts": ["Some of these results are doubtful; see the notes after them."], "whole_molecule": {"held_by": "3 bonds between its Ru and the face's Ru and 5 bonds between its C and the face's Ru", "shortest_distances_Å": {"its Ru to the face's Ru": 2.56, "its C to the face's Ru": 2.14}, "its_most_stretched_bond": "Ru–C, by 114%", "bader_charge_of_the_bound_molecule_e": -0.38, "binding_energy_eV": {"r²SCAN+rVV10": -3.15, "rev-vdW-DF2": -2.7, "optB88-vdW": -2.62, "spread": "0.53 eV (17%)"}, "vibrations": "calculated", "desorption": {"log10_prefactor_per_second_at_250_C": 18.1, "log10_rate_constant_per_second": {"r²SCAN+rVV10": [-20.3, -13.0, -8.0], "rev-vdW-DF2": [-15.0, -8.6, -4.3], "optB88-vdW": [-14.0, -7.9, -3.7], "spread": [6.3, 5.1, 4.3]}}}, "fastest_reaction_by_r²SCAN+rVV10_at_250_C": {"equation": "Ru(EtCp)₂ → C₁₄H₁₇Ru* + H*, by C–H scission", "doubts": ["Its top is the highest structure on the lowest way through all that DFT's search calculated, and may be no true saddle.", "Some of these results are doubtful; see the notes after them."], "sort": "scission of one of its C–H bonds", "lengths_at_its_top_Å": {"C–H, parting": 1.44}, "bader_charge_of_the_gas's_atoms_at_its_end_e": -0.59, "barrier_eV": {"r²SCAN+rVV10": 0.21, "rev-vdW-DF2": 0.18, "optB88-vdW": 0.22, "spread": "0.04 eV (19%)"}, "reaction_energy_eV": {"r²SCAN+rVV10": -3.94, "rev-vdW-DF2": -3.44, "optB88-vdW": -3.31, "spread": "0.63 eV (16%)"}, "vibrations": "calculated", "log10_prefactor_per_second_at_250_C": 13.0, "notes_on_the_results": {"doubts": ["An approximate top stands in for its transition state, so its rate is rough.", "On its path the molecule comes near its periodic image, so the values include that contact."]}}, "log10_rate_of_the_fastest_reaction_per_site_per_second": {"r²SCAN+rVV10": [4.2, 4.1, 4.1], "rev-vdW-DF2": [4.2, 4.1, 4.1], "optB88-vdW": [4.2, 4.1, 4.1], "spread": [0.0, 0.0, 0.0]}, "other_reactions": [{"equation": "Ru(EtCp)₂ → Ru(EtCp)* + EtCp*", "no_result": "DFT followed it, but its top, its product or its rate was unsound, so its values are left out. As calculated it wasn't clearly faster than those that are given, though it might be."}], "notes_on_the_results": {"doubts": ["The bound molecule comes within 2.3 Å of its periodic image, so its energy includes that contact.", "The bound molecule has a bond far longer than in the gas (Ru–C, by 114%), so it's only loosely called whole. Its binding, and the barriers that count from it, are those of a molecule that has already opened or partly come apart."]}}, "AlN": {"cell": "1.00 nm², 144 atoms before the gas, 1×1 k-points and 510 eV", "doubts": ["Some of these results are doubtful; see the notes after them."], "whole_molecule": {"held_by": "no bond or hydrogen bond, going by distances", "shortest_distances_Å": {"its H to the face's N": 2.46}, "bader_charge_of_the_bound_molecule_e": -0.03, "binding_energy_eV": {"r²SCAN+rVV10": -0.82, "rev-vdW-DF2": -0.71, "optB88-vdW": -1.01, "HSE06-D3(BJ)": -0.85, "ωB97M-V": -0.94, "spread": "0.30 eV (37%)"}, "vibrations": "calculated", "desorption": {"log10_prefactor_per_second_at_250_C": 17.3, "log10_rate_constant_per_second": {"r²SCAN+rVV10": [8.9, 10.5, 11.6], "rev-vdW-DF2": [10.1, 11.5, 12.5], "optB88-vdW": [6.6, 8.7, 10.0], "HSE06-D3(BJ)": [8.4, 10.1, 11.3], "ωB97M-V": [7.4, 9.3, 10.6], "spread": [3.5, 2.8, 2.5]}}}, "fastest_reaction_by_r²SCAN+rVV10_at_250_C": {"equation": "N–H* + Ru(EtCp)₂ → N–Ru(EtCp)* + EtCpH", "doubts": ["Some of these results are doubtful; see the notes after them."], "sort": "exchange of its EtCp with the face's N–H", "lengths_at_its_top_Å": {"N–H, parting": 1.48, "H–C, forming": 1.27, "Ru–N, forming": 2.37}, "barrier_eV": {"r²SCAN+rVV10": 3.57, "rev-vdW-DF2": 3.5, "optB88-vdW": 3.41, "HSE06-D3(BJ)": 3.73, "spread": "0.32 eV (9%)"}, "reaction_energy_with_the_by_product_in_the_gas_eV": {"r²SCAN+rVV10": 1.0, "rev-vdW-DF2": 1.05, "optB88-vdW": 0.81, "HSE06-D3(BJ)": 0.92, "spread": "0.24 eV (24%)"}, "desorption_barrier_of_the_by_product_eV": "The products lie under 0.1 eV higher apart than where the path ended, which may be a strained state.", "vibrations": "calculated", "log10_prefactor_per_second_at_250_C": 12.9, "notes_on_the_results": {"doubts": ["Another proposed path, which might be lower, came to nothing in DFT."]}}, "log10_rate_of_the_fastest_reaction_per_site_per_second": {"r²SCAN+rVV10": [-32.4, -26.3, -22.2], "rev-vdW-DF2": [-32.8, -26.7, -22.4], "optB88-vdW": [-28.2, -23.0, -19.3], "HSE06-D3(BJ)": [-33.9, -27.6, -23.2], "spread": [5.7, 4.6, 3.9]}, "notes_on_the_results": {"doubts": ["The bound molecule comes within 2.6 Å of its periodic image, so its energy includes that contact."]}}}, "inhibitor_on_the_clean_surfaces": {"Ru(0001)": {"cell": "1.01 nm², 64 atoms before the gas, 3×3 k-points and 510 eV", "whole_molecule": {"held_by": "6 bonds between its C and the face's Ru", "shortest_distances_Å": {"its C to the face's Ru": 2.1}, "its_most_stretched_bond": "C–C, by 18%", "bader_charge_of_the_bound_molecule_e": -0.62, "binding_energy_eV": {"r²SCAN+rVV10": -3.57, "rev-vdW-DF2": -3.21, "optB88-vdW": -3.04, "spread": "0.53 eV (15%)"}, "vibrations": "calculated", "desorption": {"log10_prefactor_per_second_at_250_C": 18.8, "log10_rate_constant_per_second": {"r²SCAN+rVV10": [-23.7, -15.5, -10.0], "rev-vdW-DF2": [-19.3, -12.0, -7.1], "optB88-vdW": [-17.3, -10.4, -5.7], "spread": [6.4, 5.1, 4.3]}}}, "fastest_reaction_by_r²SCAN+rVV10_at_250_C": {"equation": "hexyne → C₆H₉* + H*, by C–H scission", "doubts": ["Some of these results are doubtful; see the notes after them."], "sort": "scission of one of its C–H bonds", "lengths_at_its_top_Å": {"C–H, parting": 1.59}, "bader_charge_of_the_gas's_atoms_at_its_end_e": -0.98, "barrier_eV": {"r²SCAN+rVV10": 0.36, "rev-vdW-DF2": 0.35, "optB88-vdW": 0.42, "spread": "0.07 eV (19%)"}, "top_eV": {"r²SCAN+rVV10": -3.21, "rev-vdW-DF2": -2.86, "optB88-vdW": -2.62, "spread": "0.59 eV (18%)"}, "reaction_energy_eV": {"r²SCAN+rVV10": -3.83, "rev-vdW-DF2": -3.44, "optB88-vdW": -3.21, "spread": "0.62 eV (16%)"}, "vibrations": "calculated", "log10_prefactor_per_second_at_250_C": 13.2, "notes_on_the_results": {"doubts": ["By r²SCAN+rVV10 at 250 °C its H could return within a second, so its rate holds only if that H is carried off.", "Its reaction energy is that of a lower form of the product, to which no way was calculated."]}}, "log10_rate_of_the_fastest_reaction_per_site_per_second": {"r²SCAN+rVV10": [5.5, 5.4, 5.4], "rev-vdW-DF2": [5.5, 5.4, 5.4], "optB88-vdW": [5.5, 5.4, 5.4], "spread": [0.0, 0.0, 0.0]}}, "AlN": {"cell": "1.00 nm², 144 atoms before the gas, 1×1 k-points and 510 eV", "whole_molecule": {"held_by": "no bond or hydrogen bond, going by distances", "shortest_distances_Å": {"its H to the face's H": 2.24}, "bader_charge_of_the_bound_molecule_e": -0.01, "binding_energy_eV": {"r²SCAN+rVV10": -0.55, "rev-vdW-DF2": -0.47, "optB88-vdW": -0.66, "HSE06-D3(BJ)": -0.55, "ωB97M-V": -0.6, "spread": "0.19 eV (35%)"}, "vibrations": "calculated", "desorption": {"log10_prefactor_per_second_at_250_C": 16.7, "log10_rate_constant_per_second": {"r²SCAN+rVV10": [11.5, 12.5, "at once"], "rev-vdW-DF2": [12.4, "at once", "at once"], "optB88-vdW": [10.1, 11.4, 12.2], "HSE06-D3(BJ)": [11.4, 12.5, "at once"], "ωB97M-V": [10.9, 12.0, 12.7], "spread": [2.3, null, null]}}}, "fastest_reaction_by_r²SCAN+rVV10_at_250_C": {"equation": "N–H* + hexyne → N–(hexyne·H)*", "doubts": ["Its top is the highest structure on the lowest way through all that DFT's search calculated, and may be no true saddle.", "Some of these results are doubtful; see the notes after them."], "sort": "addition of the face's N–H across its C≡C bond", "lengths_at_its_top_Å": {"N–H, parting": 1.1, "H–C, forming": 1.67, "C–N, forming": 1.96}, "bader_charge_of_the_gas's_atoms_at_its_end_e": 0.32, "barrier_eV": {"r²SCAN+rVV10": 1.8, "rev-vdW-DF2": 1.73, "optB88-vdW": 1.81, "HSE06-D3(BJ)": 1.9, "ωB97M-V": 2.1, "spread": "0.37 eV (21%)"}, "top_eV": {"r²SCAN+rVV10": 1.25, "rev-vdW-DF2": 1.26, "optB88-vdW": 1.15, "HSE06-D3(BJ)": 1.35, "ωB97M-V": 1.5, "spread": "0.35 eV (28%)"}, "reaction_energy_eV": {"r²SCAN+rVV10": -0.85, "rev-vdW-DF2": -0.74, "optB88-vdW": -0.82, "HSE06-D3(BJ)": -0.91, "ωB97M-V": -0.78, "spread": "0.17 eV (20%)"}, "vibrations": "calculated", "log10_prefactor_per_second_at_250_C": 11.0, "notes_on_the_results": {"doubts": ["An approximate top stands in for its transition state, so its rate is rough.", "Its reaction energy is that of a lower form of the product, to which no way was calculated."]}}, "log10_rate_of_the_fastest_reaction_per_site_per_second": {"r²SCAN+rVV10": [-15.5, -12.7, -10.7], "rev-vdW-DF2": [-15.6, -12.7, -10.8], "optB88-vdW": [-14.3, -11.7, -9.9], "HSE06-D3(BJ)": [-16.7, -13.6, -11.5], "ωB97M-V": [-18.4, -15.0, -12.7], "spread": [4.1, 3.3, 2.8]}}}, "inhibitor_layers": {"Ru(0001)": {"form": "a layer of C₆H₉ from hexyne, held by C–Ru bonds (hexyne → C₆H₉* + ½ H₂)", "molecules_in_the_cell": 5, "molecules_per_nm2": 3.2, "height_Å": 4.8, "bonds_to_the_face": {"C–Ru": {"for_each_molecule": 6.4, "mean_Å": 2.18}}, "share_of_the_face_hidden_from_above": 0.94, "widest_opening_from_above_Å": 0.9, "widest_opening_with_one_missing_Å": 1.8, "energy_of_adding_the_first_eV": {"r²SCAN+rVV10": -3.16, "rev-vdW-DF2": -2.88, "optB88-vdW": -2.71, "spread": "0.45 eV (14%)"}, "loss_by_H₂": {"equation": "C₆H₉* + H₂ → hexyne + H*", "doubts": ["Some of these results are doubtful; see the notes after them."], "note": "Its top isn't given, as no sound one was located.", "reaction_energy_with_the_by_product_in_the_gas_eV": {"r²SCAN+rVV10": 1.73, "rev-vdW-DF2": 1.53, "optB88-vdW": 1.47, "spread": "0.26 eV (15%)"}, "vibrations": "calculated", "log10_rate_per_molecule_per_second": {"r²SCAN+rVV10": [-13.5, -7.6, -4.6], "rev-vdW-DF2": [-9.5, -5.5, -3.0], "optB88-vdW": [-8.5, -4.9, -2.5], "spread": [5.0, 2.7, 2.1]}, "notes_on_the_results": {"doubts": ["One of its bonds parts where no saddle was located, so its saddle is that of another stage.", "The layer is crowded, in that its weakest molecule gains 1.7 eV less than a lone one in r²SCAN+rVV10. Any one molecule's loss can relieve that, so a fast loss may only thin the layer."]}}}, "AlN": {"no_layer": "No layer was built, since by r²SCAN+rVV10 the whole molecule leaves within a second even at 100 °C, and no reaction that was found would leave a lasting product within an hour at 1 kPa and up to 400 °C."}}, "precursor_on_a_full_layer": {"Ru(0001)": {"cell": "1.57 nm², with 175 atoms in the slab and its layer, 2×2 k-points and a cutoff of 510 eV", "not_searched": ["No attack on the inhibitor was searched, since none of the usual sorts suits it and this precursor.", "The clean face's reaction Ru(EtCp)₂ → Ru(EtCp)* + EtCp* wasn't searched here."], "whole_molecule": {"held_by": "no bond or hydrogen bond, going by distances", "shortest_distances_Å": {"its H to an inhibitor's H": 2.15}, "height_of_its_Ru_above_the_undisturbed_layer's_highest_heavy_atom_Å": 2.7, "bader_charge_of_the_bound_molecule_e": 0.01, "binding_energy_eV": {"r²SCAN+rVV10": -0.77, "rev-vdW-DF2": -0.66, "optB88-vdW": -0.92, "spread": "0.26 eV (34%)"}, "vibrations": "estimated", "desorption": {"log10_prefactor_per_second_at_250_C": 18.2, "log10_rate_constant_per_second": {"r²SCAN+rVV10": [10.4, 11.9, 12.9], "rev-vdW-DF2": [11.7, 12.9, "at once"], "optB88-vdW": [8.6, 10.4, 11.7], "spread": [3.1, 2.5, null]}}}, "fastest_reaction_by_r²SCAN+rVV10_at_250_C": {"equation": "Ru(EtCp)₂ → C₁₄H₁₇Ru* + H*, by C–H scission", "doubts": ["Some of these results are doubtful; see the notes after them."], "sort": "scission of one of its C–H bonds", "lengths_at_its_top_Å": {"C–H, parting": 1.52}, "barrier_eV": {"r²SCAN+rVV10": 1.98, "rev-vdW-DF2": 2.14, "optB88-vdW": 2.18, "spread": "0.20 eV (10%)"}, "top_eV": {"r²SCAN+rVV10": 1.21, "rev-vdW-DF2": 1.48, "optB88-vdW": 1.26, "spread": "0.27 eV (22%)"}, "reaction_energy_eV": {"r²SCAN+rVV10": 0.69, "rev-vdW-DF2": 1.02, "optB88-vdW": 0.8, "spread": "0.33 eV (48%)"}, "vibrations": "estimated", "log10_prefactor_per_second_at_250_C": 12.6, "notes_on_the_results": {"doubts": ["By r²SCAN+rVV10 at 250 °C its H could return within a second, so its rate holds only if that H is carried off.", "Its saddle wasn't followed down to the reactants and the products."]}}, "log10_rate_of_the_fastest_reaction_per_site_per_second": {"r²SCAN+rVV10": [-14.7, -12.2, -10.5], "rev-vdW-DF2": [-17.8, -14.8, -12.7], "optB88-vdW": [-15.3, -12.7, -10.9], "spread": [3.1, 2.6, 2.2]}}}, "precursor_on_a_layer_with_one_molecule_missing": {"Ru(0001)": {"cell": "1.57 nm², with 160 atoms in the slab and its layer, 2×2 k-points and a cutoff of 510 eV", "not_searched": ["No attack on the inhibitor was searched, since none of the usual sorts suits it and this precursor.", "The clean face's reaction Ru(EtCp)₂ → Ru(EtCp)* + EtCp* wasn't searched here."], "whole_molecule": {"held_by": "no bond or hydrogen bond, going by distances", "shortest_distances_Å": {"its H to an inhibitor's H": 2.1}, "height_of_its_Ru_above_the_undisturbed_layer's_highest_heavy_atom_Å": 3.0, "bader_charge_of_the_bound_molecule_e": 0.01, "binding_energy_eV": {"r²SCAN+rVV10": -0.76, "rev-vdW-DF2": -0.66, "optB88-vdW": -0.93, "spread": "0.27 eV (36%)"}, "vibrations": "estimated", "desorption": {"log10_prefactor_per_second_at_250_C": 18.2, "log10_rate_constant_per_second": {"r²SCAN+rVV10": [10.5, 12.0, 13.0], "rev-vdW-DF2": [11.7, 13.0, "at once"], "optB88-vdW": [8.5, 10.3, 11.6], "spread": [3.2, 2.7, null]}}}, "fastest_reaction_by_r²SCAN+rVV10_at_250_C": {"equation": "Ru(EtCp)₂ → C₁₄H₁₇Ru* + H*, by C–H scission", "doubts": ["Some of these results are doubtful; see the notes after them."], "sort": "scission of one of its C–H bonds", "lengths_at_its_top_Å": {"C–H, parting": 1.55}, "barrier_eV": {"r²SCAN+rVV10": 0.94, "rev-vdW-DF2": 1.08, "optB88-vdW": 1.21, "spread": "0.27 eV (29%)"}, "top_eV": {"r²SCAN+rVV10": 0.17, "rev-vdW-DF2": 0.42, "optB88-vdW": 0.28, "spread": "0.25 eV (147%)"}, "reaction_energy_eV": {"r²SCAN+rVV10": -0.44, "rev-vdW-DF2": -0.18, "optB88-vdW": -0.35, "spread": "0.26 eV (59%)"}, "vibrations": "estimated", "log10_prefactor_per_second_at_250_C": 12.7, "notes_on_the_results": {"doubts": ["By r²SCAN+rVV10 at 250 °C its H could return within a second, so its rate holds only if that H is carried off."]}}, "log10_rate_of_the_fastest_reaction_per_site_per_second": {"r²SCAN+rVV10": [-2.3, -2.2, -2.1], "rev-vdW-DF2": [-5.2, -4.5, -4.0], "optB88-vdW": [-3.5, -3.2, -2.9], "spread": [2.9, 2.3, 1.9]}}}, "comparison": {"about": "These are calculated steps on ideal slabs, and no forecast of whether or where a film grows, even where the methods agree. A rule that we built on such steps called 22 of 50 published cases of selective deposition rightly (44%), where always saying “no selectivity” gets 25. What follows comes from the same states as the rates above. The precursor's uptake is how often an empty site gains it for at least a second. Where the bound molecule stays that long, every collision is assumed to count, less any that a calculated saddle before that state turns back. Otherwise it's the collisions times the chance of its likeliest reaction that leaves its central atom there. It has a range where a product can fall back or carry that atom off, or where the whole molecule, if it ignored its neighbours, would fill most sites but leaves within a second, as the further step that uses that state up takes a second or no time. Where r²SCAN+rVV10 has a by-product leave within that second, its calculated exit is the further step, and gives no range. By our own criterion the inhibitor stays where a lone molecule takes the layer's form within 100 s at 100 Pa, and then can't return to the gas within a second. A form that loses an H to a metal, or an acidic one to a bare metallic nitride's N or a metal's adsorbed O (whose hop to the metal is assumed), stays instead unless it's over 0.2 eV uphill in free energy, with that H adsorbed or gone as H₂ at 0.1 Pa, and always where we lack the H's energy. The layer is then taken to be complete, unless heat removes one of its molecules, or takes one over the top of a scission on a metal (other than a β hydrogen's), within a second, which may only thin it, and the precursor then has no rate. Nor has it where a form that wouldn't last crosses such a top, or loses one of two fragments other than H, sooner than it returns to the gas. Otherwise, where no form stays the surface is taken to be clean, though a few molecules may still break there, and where only another form does, whose layer wasn't calculated, the precursor has no rate. A layer is full by our own cut-off on what a further molecule gains, and a missing molecule's site is as it was before the inhibitor came. Further bonds, cross-links and reactions of a molecule's leftover ligands are left out, and only a few sorts of loss were searched. A form that has given off a by-product is assumed not to return, though on a hydroxylated oxide it might, by taking a neighbouring OH's proton.", "the_inhibitor's_fate": {"Ru(0001)": {"note": "These leave out its decomposition, which has no calculated rate.", "r²SCAN+rVV10": ["stays unless it decomposes", "stays unless it decomposes", "stays unless it decomposes"], "rev-vdW-DF2": ["stays unless it decomposes", "stays unless it decomposes", "stays unless it decomposes"], "optB88-vdW": ["stays unless it decomposes", "stays unless it decomposes", "stays unless it decomposes"]}, "AlN": {"r²SCAN+rVV10": ["reacts too slowly to stay", "reacts too slowly to stay", "reacts too slowly to stay"], "rev-vdW-DF2": ["reacts too slowly to stay", "reacts too slowly to stay", "reacts too slowly to stay"], "optB88-vdW": ["reacts too slowly to stay", "reacts too slowly to stay", "reacts too slowly to stay"], "HSE06-D3(BJ)": ["reacts too slowly to stay", "reacts too slowly to stay", "reacts too slowly to stay"], "ωB97M-V": ["reacts too slowly to stay", "reacts too slowly to stay", "reacts too slowly to stay"]}}, "log10_of_the_precursor's_uptake_on_Ru(0001)_over_that_on_AlN": {"without the inhibitor": {"r²SCAN+rVV10": [36.6, 30.5, 26.3], "rev-vdW-DF2": [37.0, 30.8, 26.5], "optB88-vdW": [32.4, 27.1, 23.4], "spread": [4.6, 3.7, 3.1]}}, "at_250_C": {"the inhibitor": "By r²SCAN+rVV10, on Ru(0001) the inhibitor stays unless it decomposes, and on AlN it reacts too slowly to stay. On Ru(0001) one more molecule would still lower the free energy, by about 0.1 eV, so a real layer may be denser, and may block better. On Ru(0001) no rate is given for the layer's loss by heat. The film's own surface is like Ru(0001), so in this model further doses of the inhibitor would fare on the film as they do there.", "without the inhibitor": "By r²SCAN+rVV10, on Ru(0001) the precursor binds by 3.2 eV and stays, and is assumed to be taken up at every collision, which is an upper limit, as any barrier on its way in is left out. On Ru(0001) its bound state already has a bond far longer than in the gas, and so is partly reacted. On AlN the precursor is taken up by reacting (N–H* + Ru(EtCp)₂ → N–Ru(EtCp)* + EtCpH), at under 10^-10 s⁻¹. On AlN that reaction may have an easier way than the one that is given, so the rate may be too low. Its calculated uptake is at least tenfold faster on Ru(0001) by all 3 methods."}}, "run_times": {"about": "Measured hours of all the calculations that this pair draws on, most of which other records share. A card is a GPU.", "programs": ["dft", "dft", "PET-MAD-S 1.6.0", "simple-dftd3 1.7"], "r²SCAN+rVV10": {"core_hours": 1839.51, "card_hours": 1.94}, "rev-vdW-DF2": {"core_hours": 152.83}, "optB88-vdW": {"core_hours": 154.1}, "HSE06-D3(BJ)": {"core_hours": 2.95, "card_hours": 0.07}, "ωB97M-V": {"core_hours": 7.22, "card_hours": 0.05}, "searches, and other runs": {"core_hours": 480.7, "card_hours": 0.2}}}